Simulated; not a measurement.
{"formula": "Be", "space_group": "P6_3/mmc", "property": "relaxed structure and ground state", "method": {"name": "r²SCAN-L", "program": "VASP 6.6.1", "in_general": "The crystal is relaxed with density functional theory in VASP, a plane-wave PAW code, using r²SCAN-L, a meta-GGA functional that takes the density's Laplacian in place of the orbitals' kinetic energy, with spin. DFT starts from a learned potential's guess (PET-MAD or PET-OMat) where that lies near the starting structure, and from the starting structure too where the guess goes far. A few collinear magnetic orders are tried wherever a moment survives, and the relaxation keeps the starting symmetry unless such an order lowers it. All this is at 0 K, for perfectly ordered crystals, without zero-point energy, spin–orbit coupling, a Hubbard U or long-range dispersion forces. VASP gives the energies, forces and stresses, and our own optimiser moves the atoms and the cell, with the stress corrected for the finite cutoff. With moments it converges badly in VASP at these settings. In our tests on 16 small magnets a tenth of its runs failed, and only four crystals had a result after four or more hours on 16 CPUs. Four elements that it doesn't take here converged in it to energies that seem too low by over 0.1 eV per atom, and a compound could do the same."}, "structure": {"cell": {"a": 2.256, "c": 3.554}, "sites": [["Be", "2c", "1/3", "2/3", 0.25]], "relaxed_in": "r²SCAN-L", "starting_structure": "a measured one from the Crystallography Open Database", "before_relaxation": {"space_group": "P6_3/mmc", "cell": {"a": 2.285, "c": 3.584}, "sites": [["Be", "2c", "1/3", "2/3", 0.25]]}}, "values": {"volume_Å3_per_atom": 7.83, "density_g_per_cm3": 1.91, "formation_energy_eV_per_atom": 0.0, "band_gap_eV": 0.0, "magnetic_order": "none"}, "measured": ["Measured at an unlisted temperature: a = 2.285 Å and c = 3.584 Å (Acta Crystallographica, Section B 40, 169, 1984; COD 9017314). The relaxed volume is 3.3% smaller."], "notes_on_the_results": {"notes": ["Relaxed Be: space group P6_3/mmc, 2 atoms in the primitive cell, 7.83 Å³ per atom, 1.91 g/cm³", "Neighbours: Be has 12 Be (6 at 2.20 and 6 at 2.26 Å) [anticuboctahedron].", "Formation energy: 0.000 eV per atom, from hcp Be (space group P6_3/mmc).", "Magnetism: no moments survive from a start with parallel spins.", "Band gap (r²SCAN-L): none, so it is a metal. Its electrons could fill whole bands, but these overlap the next by at least 1.92 eV. The density of states at the Fermi level, averaged over about 0.1 eV, is 0.06 per eV per atom."]}, "run_times": {"this_calculation": ["VASP, r²SCAN-L single point (2 atoms, 320 k-points, spin-polarised, light settings): 17 s on 4 vCPUs (Intel Xeon).", "The learned potential PET-OMat, finite-difference Hessian to precondition DFT's relaxation, 2 runs (2 atoms): 7 to 9 s each on 4 vCPUs (Intel Xeon).", "VASP, r²SCAN-L relaxation, 2 runs (2 atoms, 4 steps): 21 s (3,564 k-points) and 31 s (8,640 k-points) on 4 vCPUs (Intel Xeon).", "VASP, r²SCAN-L single point with band energies (2 atoms, 3,179 k-points, bands at 472 k-points): 20 s on 4 vCPUs (Intel Xeon).", "Together these used 7.0 vCPU-minutes."]}}